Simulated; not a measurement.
{"formula": "Ba2NbSbO6", "space_group": "Pmmn", "property": "orbital make-up of the electronic states", "method": {"name": "r²SCAN, with Löwdin's projections of the states", "program": "our DFT code", "known_error": "In our tests on 61 crystals, our DFT code and VASP agreed within 0.05 eV on a centre and 1 point on a share nine times in ten, but another choice of orbitals often changes a share by 10 to 60% of itself, and typically moves a centre by 0.1 eV, or by 0.3 for an early metal's d and 0.7 for a metal's p."}, "notes": ["Our DFT code projects the states on free atoms' orbitals, made orthogonal by Löwdin's method, and our own script averages over energy, so counts and shares are approximate.", "A shell's centre is the mean energy of the middle 80% of its filled states, over all its element's atoms, and its marks are the means around their 10% and 90% points. Its count includes its share of the bonds, so a formally empty shell has one too.", "What a shell has below the lowest energy that is counted, as in the 2s bands of N, O and F, is left out, so its count can be short.", "Energies are from the valence-band top, and states are counted down to −12 eV, or −17 for Ba 5p and Sb 5s. A shell may have gaps between its marks, so its centre is a mean and needn't be a level. Weight in a distant band can pull a mark far out, and the centre too.", "The shares of the highest filled and the lowest empty state are means over any states that are degenerate with them. Those within 0.3 eV can differ, since a flatter band nearby can outweigh that state.", "The rest of the states lies in shells that aren't named, such as most elements' outer s, or in no orbital, as between the atoms. Most metals' empty p shells aren't projected on, so their neighbours' counts and shares take in part of that weight.", "The empty d shell of Ba is projected on for the shares, and not for the counts.", "The d shell of Ba is wide enough to take in part of the neighbours' states, so its weight in the filled states can be too high.", "These states are calculated without spin–orbit coupling, which would split Ba 5p and Sb 5p.", "The remaining notes are on the crystal's structure and ground state.", "The gap in r²SCAN is typically 20 to 30% too narrow, by our tests."], "structure": {"origin_choice": 2, "cell": {"a": 6.048, "b": 8.28, "c": 6.477}, "sites": [["Ba", "4e", 0.25, 0.5066, 0.2396], ["Nb", "2a", 0.25, 0.25, 0.769], ["Sb", "2b", 0.25, 0.75, 0.7797], ["O", "4e", 0.25, 0.0149, 0.8211], ["O", "4f", 0.0164, 0.25, 0.5835], ["O", "4f", 0.5004, 0.25, 0.0215]], "relaxed_in": "r²SCAN", "starting_structure": "a calculated one from the Alexandria database"}, "values": {"filled_shells": {"Ba 5p": {"electrons_per_atom": 5.9, "centre_eV": -12.46, "lower_mark_eV": -12.7, "upper_mark_eV": -12.0}, "Nb 4d": {"electrons_per_atom": 2.6, "centre_eV": -4.67, "lower_mark_eV": -5.8, "upper_mark_eV": -3.0}, "Sb 5s": {"electrons_per_atom": 1.5, "centre_eV": -6.44, "lower_mark_eV": -9.1, "upper_mark_eV": -0.5}, "Sb 5p": {"electrons_per_atom": 1.5, "centre_eV": -4.57, "lower_mark_eV": -5.9, "upper_mark_eV": -1.0}, "O 2p": {"electrons_per_atom": 5.0, "centre_eV": -3.36, "lower_mark_eV": -5.5, "upper_mark_eV": -1.9}}, "shares_within_0.3_eV_of_the_valence_band_top_percent": {"O 2p": 58, "Sb 5s": 22, "Sb 5p": 11, "Nb 4d": 4, "Ba 5d": 1, "the rest": 4}, "shares_within_0.3_eV_of_the_conduction_band_bottom_percent": {"Nb 4d": 56, "Sb 5p": 12, "Ba 5d": 11, "O 2p": 10, "the rest": 11}, "shares_of_the_highest_filled_state_percent": {"O 2p": 60, "Sb 5s": 23, "Sb 5p": 11, "Nb 4d": 1, "Ba 5d": 1, "the rest": 3}, "shares_of_the_lowest_empty_state_percent": {"Nb 4d": 56, "Sb 5p": 18, "O 2p": 7, "Ba 5d": 5, "the rest": 14}}, "ground_state": {"method": "r²SCAN", "program": "our DFT code", "energy_above_hull_meV_per_atom": 90, "magnetic_order": "none"}, "notes_on_the_results": {"notes": ["The highest energy at which Ba 5p holds most of the states is −12.25 eV, and the next band begins 3.00 eV above that."]}, "run_times": {"this_property": ["Our DFT code, r²SCAN single point with density of states, 2 runs (20 atoms, 48 k-points, 567-point k-mesh for the density of states): 27 to 30 s each on 16 vCPUs (AMD EPYC).", "Of these, the runs added for the analysis of the shells (methods run: r²SCAN) used 8.0 vCPU-minutes.", "Of these, the runs added for the analysis of the band edges (methods run: r²SCAN) used 7.2 vCPU-minutes.", "A calculation may also rest on runs that weren't added for it."]}}